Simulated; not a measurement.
{"formula": "Mo2Ga4Al3", "space_group": "C2/m", "property": "optical response and colour of a metal", "method": {"name": "r²SCAN", "program": "dft", "known_error": "In our tests on 21 metals, its reflectance near 633 nm missed the measured one by 4 percentage points in the median, but by 19 to 28 in copper, TiN and AuAl₂, and in an earlier test by 38 in VN."}, "notes": ["The spectrum is that of independent particles, without local fields or spin–orbit coupling. The free electrons' damping isn't calculated, but taken as 0.1 eV. The transitions between bands are smeared by 0.1 eV, and their lifetimes, which would smooth peaks and dips, are left out.", "A reflectance is a flat surface's at normal incidence, and the colour is that of its mirror reflection in daylight. They and ε are means over polarisations. The film is free-standing and has that mean ε, and the sunlight is AM1.5G. The sphere is far smaller than the wavelength, and a value for a range is a mean over photon energy.", "The lowest plasmon is taken as the first energy at which ε₁ rises through zero with an ε₂ under 2, or under 5 if that zero is sharp. The strongest peak of energy loss can lie far higher. Over 8 eV ε₁ often grazes zero, so the plasmon can be many eV wide, and another zero could have counted. Its energy hasn't been tested against measurement."], "structure": {"cell": {"a": 9.239, "b": 3.619, "c": 8.527, "beta": 109.65}, "sites": [["Mo", "4i", 0.3506, 0, 0.7839], ["Ga", "4i", 0.0195, 0, 0.6716], ["Ga", "4i", 0.3243, 0, 0.1103], ["Al", "2a", 0, 0, 0], ["Al", "4i", 0.3279, 0, 0.4489]], "relaxed_in": "r²SCAN", "starting_structure": "a calculated one from the Alexandria database"}, "values": {"unscreened_plasma_energy_of_free_electrons_eV": 3.23, "least_unscreened_plasma_energy_over_polarisations_eV": 2.7, "polarisation_of_plasmon_and_onset": "in the direction in which the crystal conducts best", "lowest_plasmon_eV": 17.47, "interband_onset_eV": null, "reflectance_percent": {"450 nm": 50, "550 nm": 49, "633 nm": 47, "650 nm": 47}, "permittivity_at_633_nm": {"ε1": 18, "ε2": 16}, "interband_ε2": {"0.5 eV": 16, "0.75 eV": 13, "1 eV": 23, "1.25 eV": 21, "1.5 eV": 16, "2 eV": 16, "3 eV": 23, "5 eV": 19}, "colour_CIELAB": {"L*": 76, "a*": -1, "b*": -1, "C*": 2}, "sunlight_absorbed_by_an_opaque_piece_percent": 51, "daylight_through_a_10_nm_film_percent": 20, "width_of_hyperbolic_range_eV": 0.0, "absorption_of_a_small_sphere_in_water_um2_per_um3": {"400 to 700 nm": 6.9, "700 to 1350 nm": 3.7}, "mean_interband_ε2_from_800_to_2500_nm": 18}, "ground_state": {"method": "r²SCAN", "program": "dft", "energy_above_hull_meV_per_atom": 87, "magnetic_order": "none"}, "notes_on_the_results": {"notes": ["The free electrons' plasma energy is 3.23 eV (4.0 at 21° from c, 2.8 along b and 2.7 at 41° from a). The plasmon is given for light polarised in the direction in which the crystal conducts best. That polarisation's ε₁ first rises through zero at 0.73 eV, but with an ε₂ of 21 that is too damped to count as a plasmon. The lowest zero that is sharp, or has little loss, is the plasmon at 17.47 eV.", "Up to 8 eV, the mean ε₂ of the transitions between bands has local peaks of 23 at 1.1 eV and 28 at 3.7 eV. For light polarised in the direction in which the crystal conducts best, the ε₂ of the transitions between bands is already over 1 at 0.3 eV, the lowest energy that is looked at, so no onset is given. A clear window, in which it stays under 1 just above the plasmon, is looked for only where the plasmon lies under 5 eV.", "At 633 nm, depending on the polarisation, the reflectance runs from 44 to 48%, a contrast of 4 points.", "The absorption of a small sphere of it in water has no strong, clear peak between 0.5 and 5 eV, but rises to 28 μm² per μm³ by 5 eV. The sphere's plasmon needs ε₁ near −3.5 and a small ε₂.", "From 4.09 eV to 4.54 eV, ε₁ is negative for one polarisation and positive for another, and that is the widest of several such stretches. But to count as hyperbolic it has to be larger in size than ε₂ in both, and no such range is 0.05 eV wide. Within that stretch it comes nearest at 4.32 eV, where ε is −8.3 + 31i at 50° from a and 4.3 + 22i at 31° from c."]}, "run_times": {"this_property": ["r²SCAN single point with independent-particle optics (9 atoms, 480 k-points, 240-point k-mesh for the optics, 98 bands, k·p interpolation between the k-points): 2.1 min on 4 vCPUs (AMD EPYC)."]}}